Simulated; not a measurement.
{"formula": "CrCo2Ni6", "space_group": "Fmmm", "property": "magnetic moments under pressure", "method": {"name": "r²SCAN, from cells of slightly less and more volume with the shape and atoms relaxed, at 0 K", "program": "dft", "known_error": "In our tests of r²SCAN on three strongly magnetic metals, the net moment's fall with pressure was within 12% of the measured one in two of them, but three times too small in YFe₂, and in 29 crystals whose d ln m/d ln V was 1 or more, another meta-GGA found no magnetic order in half, and typically differed by a factor of two in the rest."}, "notes": ["The remaining notes are on the crystal's structure and ground state.", "r²SCAN puts the magnetic metals Cr, Fe and Co too low in energy beside many of their compounds, so one that has been made can seem unstable, most of all where that element is among its competing phases.", "r²SCAN can give a metal moments that are too large, or that the real one lacks, and can choose the wrong order."], "structure": {"cell": {"a": 3.492, "b": 10.496, "c": 10.592}, "sites": [["Cr", "4a", 0, 0, 0], ["Co", "8h", 0, 0.328, 0], ["Ni", "8i", 0, 0, 0.3331], ["Ni", "16m", 0, 0.1673, 0.1664]], "relaxed_in": "r²SCAN", "starting_structure": "a calculated one from the Alexandria database"}, "values": {"log_moment_slope_with_log_volume": 1.27, "hydrostatic_bulk_modulus_GPa": 198}, "ground_state": {"method": "r²SCAN", "program": "dft", "energy_above_hull_meV_per_atom": 52, "magnetic_order": "ferrimagnetic"}, "notes_on_the_results": {"notes": ["With 2% less and more volume (steps of 0.02 in ln V), and the shape and atoms relaxed, in the same magnetic order, the pressure changes by +4.15 and −3.76 GPa, which is a bulk modulus of 198 GPa. Each 1% of volume changes a by 0.34%, b by 0.33% and c by 0.33%.", "The integral of the spin density's size, which is 1.21 μB per atom, changes by −2.60% when squeezed and by +2.50% when stretched, so d ln m/d ln V is 1.27. The net moment changes by −0.023 and +0.022 μB per formula unit."]}, "run_times": {"this_property": ["r²SCAN relaxation in a fixed cell, 6 runs (9 atoms, 900 k-points, spin-polarised): from 13 s (2 steps) to 47 s (3 steps) on 16 vCPUs, summing to 3.6 min."]}}